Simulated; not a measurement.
{"formula": "BaNi2As2", "space_group": "I4/mmm", "property": "Bader charges", "method": {"name": "r²SCAN, with Bader's analysis of the density", "program": "our DFT code", "known_error": "In our tests on over 100 crystals, our DFT code's and VASP's mean charges of an element differed by 0.01 e in the median, and by about 0.3 e at most, in perchlorates, where our DFT code's match a calculation with all the electrons."}, "notes": ["A Bader charge is not an oxidation state: in a salt it's usually smaller, and in an alloy it also counts how the atoms share the space.", "Our own script averages the atoms' charges, and gives any maximum of the density on a bond between two like atoms of a non-metal or metalloid to those atoms.", "Electrons between the atoms, as in an electride, count as an atom's unless the density has a maximum there."], "values": {"mean_charges_e": {"Ba": 1.31, "Ni": 0.05, "As": -0.7}, "mean_basin_volumes_Å3": {"Ba": 26.1, "Ni": 13.5, "As": 23.6}}, "structure": {"cell": {"a": 4.089, "c": 12}, "sites": [["Ba", "2a", 0, 0, 0], ["Ni", "4d", 0, 0.5, 0.25], ["As", "4e", 0, 0, 0.3444]], "relaxed_in": "r²SCAN", "starting_structure": "a calculated one from the Materials Project"}, "ground_state": {"method": "r²SCAN", "program": "our DFT code", "energy_above_hull_meV_per_atom": 0, "magnetic_order": "none"}, "notes_on_the_results": {"notes": ["The remaining notes are on the crystal's structure and ground state.", "The crystal's relaxation began in space group C2/m with 5 atoms in the primitive cell, and ended within 0.03 Å of the higher symmetry of space group I4/mmm."]}, "run_times": {"this_property": ["Our DFT code, r²SCAN single point with Bader charges (5 atoms, 864 k-points): 13 s on 4 vCPUs (AMD EPYC)."]}}